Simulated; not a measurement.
{"formula": "Sc4Ru2PdCu", "space_group": "R-3m", "property": "orbital make-up of the electronic states", "method": {"name": "r²SCAN, with Löwdin's projections of the states", "program": "our DFT code", "known_error": "In our tests on 61 crystals, our DFT code and VASP agreed within 0.05 eV on a centre and 1 point on a share nine times in ten, but another choice of orbitals often changes a share by 10 to 60% of itself, and typically moves a centre by 0.1 eV, or by 0.3 for an early metal's d and 0.7 for a metal's p."}, "notes": ["Our DFT code projects the states on free atoms' orbitals, made orthogonal by Löwdin's method, and our own script averages over energy, so counts and shares are approximate.", "A shell's centre is the mean energy of the middle 80% of its filled states, over all its element's atoms, and its marks are the means around their 10% and 90% points. Its count includes its share of the bonds, so a formally empty shell has one too.", "Energies are from the Fermi level, and states are counted down to −12 eV, or −17 for Sc 3d. A shell may have gaps between its marks, so its centre is a mean and needn't be a level. Weight in a distant band can pull a mark far out, and the centre too.", "Densities of states are of both spins, and are converged to about 5%, except beside narrow peaks and in dips. Those at the Fermi level are averaged over about 0.1 eV, so beside a steep edge they take in its tail.", "The rest of the states lies in shells that aren't named, such as most elements' outer s, or in no orbital, as between the atoms. Most metals' empty p shells aren't projected on, so their neighbours' counts and shares take in part of that weight.", "The d shell of Sc is wide enough to take in part of the neighbours' states, so its weight in the filled states and at the Fermi level can be too high."], "structure": {"cell": {"a": 4.552, "c": 22.339}, "sites": [["Sc", "6c", 0, 0, 0.1258], ["Sc", "6c", 0, 0, 0.3759], ["Ru", "6c", 0, 0, 0.2495], ["Pd", "3a", 0, 0, 0], ["Cu", "3b", 0, 0, 0.5]], "relaxed_in": "r²SCAN", "starting_structure": "a calculated one from the Alexandria database"}, "values": {"filled_shells": {"Sc 3d": {"electrons_per_atom": 1.8, "centre_eV": -2.22, "lower_mark_eV": -4.2, "upper_mark_eV": -0.5}, "Ru 4d": {"electrons_per_atom": 7.6, "centre_eV": -2.03, "lower_mark_eV": -3.6, "upper_mark_eV": -1.3}, "Pd 4d": {"electrons_per_atom": 9.2, "centre_eV": -3.94, "lower_mark_eV": -4.4, "upper_mark_eV": -2.4}, "Cu 3d": {"electrons_per_atom": 9.7, "centre_eV": -3.44, "lower_mark_eV": -3.7, "upper_mark_eV": -2.5}}, "states_at_the_fermi_level_per_eV_per_atom": 0.44, "mean_states_per_eV_per_atom_in_ranges_from_the_fermi_level": {"−1.5 to 0 eV": 0.5, "−0.3 to 0 eV": 0.35, "0 to 0.3 eV": 0.54, "0 to 1.5 eV": 0.66}, "shares_at_the_fermi_level_percent": {"Sc 3d": 49, "Ru 4d": 17, "Cu 3d": 4, "Pd 4d": 4, "the rest": 26}, "states_at_the_fermi_level_per_eV_per_atom_of_its_element": {"Sc 3d": 0.43, "Ru 4d": 0.3, "Pd 4d": 0.14, "Cu 3d": 0.15}}, "ground_state": {"method": "r²SCAN", "program": "our DFT code", "energy_above_hull_meV_per_atom": 27, "magnetic_order": "none"}, "notes_on_the_results": {"notes": ["Within 1.5 eV of the Fermi level the density of states, per eV and atom and averaged over about 0.1 eV, is highest (0.89) at +1.45 eV. Within 1.5 eV of the Fermi level it is lowest (0.33) at −0.20 eV."]}, "run_times": {"this_property": ["Our DFT code, r²SCAN single point with density of states (8 atoms, 9×9×9 k-mesh, 17×17×17 k-mesh for the density of states): 30 s on 16 vCPUs (AMD EPYC)."]}}